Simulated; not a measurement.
{"formula": "AgMg2InSe4", "space_group": "I-42m", "property": "dielectric response", "method": {"name": "r²SCAN perturbation theory for the field, and r²SCAN+rVV10 finite displacements for the vibrations, at 0 K", "program": "dft", "known_error": "In our tests against measurements, in r²SCAN, electronic permittivities over 5, in transition metals' compounds, were typically 16% too high (12 crystals), and static ones under 20 in those compounds were 13% off (10, mostly measured at room temperature)."}, "notes": ["The indices and the reflectance, at normal incidence, hold well below the gap and above the vibrations, and the polarisability is by Clausius and Mossotti's relation. A single permittivity is a mean over directions, and the single index and the reflectance follow from the mean electronic permittivity. The principal indices are listed lowest first, and the birefringence is their spread.", "Tensors have x along a and y in the plane of a and b, and a Born tensor is that of the atom at its site's listed position, with a row for each direction of the field.", "The listed frequencies are harmonic, at Γ and transverse, with each degenerate set given once. Stability away from Γ wasn't calculated.", "The static permittivity is for a cell that keeps its shape, so it leaves out any part from a piezoelectric strain.", "The remaining notes are on the crystal's structure and ground state.", "r²SCAN+rVV10 puts Cu's and Ag's filled d levels too high, so such a compound's gap is typically 0.6 to 1.1 eV too narrow, and can close."], "structure": {"cell": {"a": 6.045, "c": 11.727}, "sites": [["Ag", "2a", 0, 0, 0], ["Mg", "4d", 0, 0.5, 0.25], ["In", "2b", 0, 0, 0.5], ["Se", "8i", 0.2457, 0.2457, 0.3709]], "relaxed_in": "r²SCAN+rVV10", "starting_structure": "a calculated one from the Alexandria database"}, "values": {"static_permittivity": 8.1, "electronic_permittivity": 5.61, "ionic_permittivity": 2.49, "refractive_index": 2.37, "principal_refractive_indices": [2.347, 2.379, 2.379], "birefringence": 0.032, "reflectance_below_the_gap": 0.165, "electronic_polarisability_Å3_per_formula_unit": 31.0, "static_permittivity_tensor": [[7.98, 0, 0], [0, 7.98, 0], [0, 0, 8.32]], "electronic_permittivity_tensor": [[5.66, 0, 0], [0, 5.66, 0], [0, 0, 5.51]], "born_charges_e": [{"site": "Ag", "mean": 1.1, "tensor": [[1.18, 0, 0], [0, 1.18, 0], [0, 0, 0.95]]}, {"site": "Mg", "mean": 1.93, "tensor": [[1.87, 0.25, 0], [-0.25, 1.87, 0], [0, 0, 2.05]]}, {"site": "In", "mean": 2.72, "tensor": [[2.74, 0, 0], [0, 2.74, 0], [0, 0, 2.69]]}, {"site": "Se", "mean": -1.92, "tensor": [[-1.92, -0.04, 0.32], [-0.04, -1.92, 0.32], [0.16, 0.16, -1.93]]}], "infrared_active_frequencies_cm-1": [44, 50, 81, 141, 142, 206, 215, 281, 282, 285], "permittivity_that_each_adds": [0.05, 0.05, 0.02, 0.32, 0.21, 0.54, 0.13, 0.38, 0.43, 0.35], "other_optical_frequencies_cm-1": [95, 155, 163, 187, 266], "highest_polar_longitudinal_frequency_cm-1": 317}, "ground_state": {"method": "r²SCAN+rVV10", "program": "dft", "energy_above_hull_meV_per_atom": 17, "magnetic_order": "none"}, "notes_on_the_results": {"notes": ["Of the 2.49 that the ions add to the mean permittivity, 0.54 comes from the vibration at 206 cm⁻¹ (kinetic energy 58% Se and 41% In), 0.43 from that at 282 cm⁻¹ (90% Mg) and 0.38 from that at 281 cm⁻¹ (80% Mg and 20% Se). The lowest vibration that adds 0.1 or more is at 141 cm⁻¹ (54% Se, 28% Ag and 17% In), and adds 0.32. The polar vibrations' mean frequency, weighted by what each adds and taken over inverse squares, is 173 cm⁻¹. That leaves out those under 50 cm⁻¹, which together add only 0.05.", "The lowest optical vibration's kinetic energy is 45% Se, 44% Ag and 11% Mg, and the highest one's 85% Mg and 15% Se."]}, "run_times": {"this_property": ["r²SCAN+rVV10 finite-difference Γ-point phonons with their ground state (8 atoms, 75 k-points): 2.7 min on 16 vCPUs (Intel Xeon).", "r²SCAN DFPT permittivity and Born charges with their ground state (8 atoms, 75 k-points, 192-point k-mesh for the field's response in a reduced basis): 6.2 min on 4 vCPUs (AMD EPYC).", "Together these used 68 vCPU-minutes."]}}